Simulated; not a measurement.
{"formula": "Ag3VO4", "space_group": "I-42m", "property": "Seebeck coefficient against doping and temperature", "of": {"carriers": "holes"}, "method": {"name": "Boltzmann equation at a constant relaxation time, on HSE06's bands with spin–orbit coupling, as our own script fitted them to its levels and r²SCAN's", "program": "The DFT code and BoltzTraP2 26.3.1", "known_error": "In our tests on 16 doped crystals with gaps under 1 eV in r²SCAN, it missed 66 measured coefficients by 20 μV/K in the median, and nine in ten by under 70."}, "notes": ["BoltzTraP2 interpolated the bands from 117 k-points that symmetry leaves distinct, and misses further points near the edges by about 1 meV.", "Each mass is that of one parabolic band with as many holes and the same conductivity or Seebeck coefficient.", "The values without an axis are for grains of all orientations side by side.", "While one sign of carrier conducts, the coefficient depends on how the relaxation time changes with energy, and not on its length. The second set of values has scattering in proportion to the density of states, which in doped crystals missed measurements by more, nearly always falling short, and sometimes had the wrong sign.", "Doping only moves the Fermi level in the static crystal's bands, which is crude at 10²¹ per cm³. Phonon drag and polarons are left out, and whether the crystal can be so doped or so heated isn't calculated.", "The remaining notes are on the crystal's structure and ground state.", "A real form can lie above another if it is made at high pressure or temperature. DFT can also misrank two forms, as r²SCAN puts rutile above anatase, and hcp Co above bcc.", "r²SCAN puts Cu's and Ag's filled d levels too high, so such a compound's gap is typically 0.8 to 1.5 eV too narrow, and can close."], "caution": "Some of these results are doubtful; see the notes after them.", "structure": {"cell": {"a": 4.975, "c": 9.804}, "sites": [["Ag", "2a", 0, 0, 0], ["Ag", "4d", 0, 0.5, 0.25], ["V", "2b", 0, 0, 0.5], ["O", "8i", 0.2003, 0.2003, 0.3988]], "relaxed_in": "r²SCAN", "starting_structure": "a measured one from the Crystallography Open Database"}, "values": {"net_doping_per_cm3": [1e+18, 1e+19, 1e+20, 1e+21], "seebeck_coefficient_microvolt_per_K": {"300 K": [664, 466, 274, 112], "600 K": [758, 560, 363, 174], "900 K": [800, 602, 404, 209]}, "seebeck_coefficient_with_scattering_by_density_of_states_microvolt_per_K": {"300 K": [577, 380, 194, 55], "600 K": [685, 487, 291, 111], "900 K": [742, 544, 347, 156]}, "seebeck_coefficient_by_axis_microvolt_per_K": {"a": {"300 K": [669, 471, 280, 120], "600 K": [766, 567, 370, 181], "900 K": [806, 607, 409, 213]}, "c": {"300 K": [645, 447, 253, 76], "600 K": [722, 523, 326, 135], "900 K": [771, 572, 375, 181]}}, "conductivity_over_relaxation_time_1e18_per_ohm_m_s": {"300 K": [0.016, 0.16, 1.6, 14], "600 K": [0.012, 0.12, 1.2, 11], "900 K": [0.0091, 0.091, 0.9, 8.2]}, "conductivity_over_relaxation_time_by_axis_1e18_per_ohm_m_s": {"a": {"300 K": [0.019, 0.19, 1.9, 17], "600 K": [0.015, 0.15, 1.5, 14], "900 K": [0.012, 0.12, 1.2, 11]}, "c": {"300 K": [0.011, 0.11, 1.0, 7.4], "600 K": [0.0063, 0.063, 0.61, 4.8], "900 K": [0.004, 0.04, 0.39, 3.3]}}, "fermi_level_below_the_valence_band_top_eV": {"300 K": [-0.13, -0.07, -0.01, 0.08], "600 K": [-0.33, -0.21, -0.09, 0.05], "900 K": [-0.56, -0.38, -0.2, -0.01]}, "conductivity_mass_in_electron_masses": {"300 K": [1.7, 1.7, 1.8, 2.0], "600 K": [2.3, 2.3, 2.3, 2.6], "900 K": [3.1, 3.1, 3.1, 3.4]}, "seebeck_mass_in_electron_masses": {"300 K": [3.7, 3.8, 3.8, 4.1], "600 K": [3.9, 3.9, 3.9, 3.8], "900 K": [3.6, 3.6, 3.6, 3.5]}, "highest_power_factor_over_relaxation_time_1e10_W_per_m_K2_s": {"300 K": 18, "600 K": 33, "900 K": 36}, "doping_at_that_power_factor_per_cm3": {"300 K": 6e+20, "600 K": 1e+21, "900 K": 1e+21}, "seebeck_coefficient_at_that_power_factor_microvolt_per_K": {"300 K": 140, "600 K": 177, "900 K": 209}, "gap_of_these_bands_eV": 1.98}, "ground_state": {"method": "r²SCAN", "program": "dft", "energy_above_hull_meV_per_atom": 37, "magnetic_order": "none"}, "notes_on_the_results": {"notes": ["The bands are r²SCAN's, corrected by a fit to HSE06's own levels at 49 k-points. Near the edges the fit misses a point that is left out of it by about 1 meV, on average.", "The bands have a gap of 1.98 eV, against a gap of 0.83 eV in r²SCAN with spin–orbit coupling.", "Within 0.3 eV of their top, the valence bands have maxima at a point near k = (0.48, 0, 0) (4 valleys, in one spin–orbit branch), at a point near k = (0.45, 0, 0) (4 valleys, in one spin–orbit branch, 0.03 eV lower) and at the zone-boundary point k = (0.5, 0.5, 0.5) (2 valleys, 0.17 eV lower). Here k is in the reciprocal axes of the conventional cell. Valleys with a barrier of under 15 meV between them count as one. Where the coupling parts the spins, a valley that is named for a point may lie beside it.", "The highest power factor is sought among the dopings of 10¹⁷ to 10²¹ per cm³ that give the coefficient the carriers' own sign, and leave the Fermi level within 0.5 eV of the gap. At 900 K it is still rising at one of those limits.", "The remaining notes are on the crystal's structure and ground state.", "The crystal lies 37 meV per atom above another structure of this formula, a measured one (COD 4001677) in space group C2/c."]}, "run_times": {"this_property": ["r²SCAN+SOC single point with band energies, 2 runs (8 atoms, 147 k-points): 11 s (bands at 48 k-points) and 18 s (bands at 109 k-points) on 16 vCPUs (AMD EPYC).", "r²SCAN+SOC single point with band energies (8 atoms, 147 k-points, bands at 8 k-points): 18 s on 4 vCPUs (AMD EPYC).", "Gaussian-process model of a hybrid's correction to the bands, 3 runs: 1 to 2 s each on 4 vCPUs (AMD EPYC), summing to 5 s.", "HSE06+SOC single point with band energies, 2 runs (8 atoms, 32 k-points, light settings): 41 s (bands at 18 k-points) and 60 s (bands at 23 k-points) on 16 vCPUs (AMD EPYC).", "BoltzTraP2, band interpolation and Boltzmann transport (8 atoms, 14 bands, 117 irreducible k-points): 10 s on 4 vCPUs (AMD EPYC).", "BoltzTraP2, band interpolation and search for valleys (8 atoms, 14 bands, 117 irreducible k-points): 3 s on 4 vCPUs (AMD EPYC).", "Together these used 37 vCPU-minutes."]}}